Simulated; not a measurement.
{"formula": "Sr2FeTaO6", "space_group": "P2_1/c", "property": "band gap", "method": {"name": "HSE06, without phonons or spin–orbit coupling, but for the values that name the coupling", "program": "dft", "known_error": "In our tests on 44 magnetic insulators of 3d metals, HSE06 missed the measured gap, mostly an edge of absorption, by 0.7 eV on average, and was usually too wide."}, "notes": ["Whether the gap is direct is judged in the zone of the magnetic cell, which is twice as large as the crystal's primitive cell and folds its bands.", "Excitations within a partly filled d shell can absorb light far below this gap.", "That is with the moments along c, and is only an estimate, since a magnet's band edges may be other states in the two methods.", "The remaining notes are on the crystal's structure and ground state.", "r²SCAN+U can choose the wrong magnetic order, or give one to a crystal that really has none."], "structure": {"cell": {"a": 5.634, "b": 5.613, "c": 9.724, "beta": 125.41}, "sites": [["Sr", "4e", 0.2472, 0.009, 0.7497], ["Fe", "2a", 0, 0, 0], ["Ta", "2d", 0.5, 0, 0.5], ["O", "4e", 0.2137, 0.234, 0.4746], ["O", "4e", 0.241, 0.7383, 0.4745], ["O", "4e", 0.3015, 0.0035, 0.2525]], "relaxed_in": "r²SCAN+U (U = 2.5 eV on Fe)", "starting_structure": "a calculated one from the Materials Project"}, "values": {"band_gap_eV": 3.64, "gap_type": "indirect, but nearly direct", "least_direct_gap_eV": 3.67, "band_gap_with_spin_orbit_eV": 3.6, "sizes_of_the_largest_moments_within_atomic_spheres_μB": {"Fe": 4.07}}, "measured": ["Measured on Sr2FeTaO6 (alloy, Pnma): band gap 2.08 eV (nanostructure, diffuse reflectance)."], "ground_state": {"method": "r²SCAN+U", "program": "dft", "energy_above_hull_meV_per_atom": 0, "band_gap_eV": 2.68, "band_gap_with_spin_orbit_eV": 2.64, "magnetic_order": "antiferromagnetic"}, "notes_on_the_results": {"notes": ["The gap with spin–orbit coupling is HSE06's, less the 0.04 eV that the coupling takes from the gap in r²SCAN+U on this structure."]}, "run_times": {"this_property": ["HSE06 single point with band energies (40 atoms, 18 k-points, bands at 2 k-points, spin-polarised): 5.2 min on 32 vCPUs (AMD EPYC)."]}}